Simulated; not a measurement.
{"formula": "Ag2CuSnSe4", "space_group": "I-4", "property": "surface energy and work function", "of": {"face": "(1 0 1)", "terminations": ["Se, with Cu at 0.59 Å, Se at 1.22 Å and Sn at 1.91 Å beneath it as cut", "Ag, with Se at 0.55 Å beneath it as cut"]}, "method": {"name": "r²SCAN+rVV10 on a slab", "program": "dft", "known_error": "In our r²SCAN tests, work functions were 0.2 eV too low on average and up to 0.7 (37 faces of 16 crystals), and five elements' mean surface energies within 21% of measurement; compounds' are untested."}, "notes": ["The surface stress is rough: in our test on one face of a metal, it went from 0.8 to 1.9 N/m with the mesh and the thickness.", "The cut breaks 7.9 Ag–Se (2.61 Å) and 2.6 Cu–Se (2.37 Å) bonds per nm², for the two new faces together.", "The slab's two sides differ, so its energy and stress are their means, and any pair of numbers is in the order of the terminations.", "The slab is bare and stoichiometric. A learned potential (PET-OMat) chose its cut and starting positions, from which r²SCAN+rVV10 relaxed it, with its middle held. A reconstruction may have been missed, and no other thickness was tried.", "The values leave out spin–orbit coupling."], "caution": "Some of these results are doubtful; see the notes after them.", "values": {"mean_surface_energy_J_per_m2": 0.47, "work_function_eV": [5.88, 5.22], "mean_tensile_surface_stress_averaged_over_directions_N_per_m": 0.1, "outer_atoms_move_out_from_slab_middle_A": [{"Se": -0.15}, {"Ag": -0.97}]}, "structure": {"cell": {"a": 5.938, "c": 11.357}, "sites": [["Ag", "2a", 0, 0, 0], ["Ag", "2c", 0, 0.5, 0.25], ["Cu", "2b", 0, 0, 0.5], ["Sn", "2d", 0, 0.5, 0.75], ["Se", "8g", 0.2306, 0.2366, 0.6176]], "relaxed_in": "r²SCAN+rVV10", "starting_structure": "a calculated one from the Alexandria database", "slab": {"atoms": 24, "thickness_A": 15.8, "surface_cell": {"a": 5.94, "b": 7.06, "gamma": 114.9}}}, "ground_state": {"method": "r²SCAN+rVV10", "program": "dft", "energy_above_hull_meV_per_atom": 27, "magnetic_order": "none"}, "notes_on_the_results": {"notes": ["Relaxing forms new Ag–Ag bonds of 2.88 Å.", "It moves Ag atoms by up to 1.1 Å, so the values are of a face that has rearranged, and may no longer end as it was cut.", "Another cut of this face gives 0.49 J/m², as the mean of its two sides."]}, "run_times": {"this_property": ["The learned potential PET-OMat, first guess at the structure, which DFT may not use (8 atoms): 25 s on 4 vCPUs (AMD EPYC).", "The learned potential PET-OMat, screening and relaxations of candidate slabs, 3 runs (at most 112 atoms): from 72 s (1 face) to 6.3 min (14 faces) on 16 vCPUs, summing to 9.9 min.", "r²SCAN+rVV10 relaxation in a fixed cell, 7 runs (cell with vacuum): from 65 s (24 atoms, 36 k-points, 6 steps) to 10 min (48 atoms, 25 k-points, 7 steps) on 16 vCPUs, summing to 30 min.", "r²SCAN+rVV10 single point, 12 runs: from 48 s (8 atoms, 1,024 k-points) to 7.4 min (48 atoms, 50 k-points, cell with vacuum) on 16 vCPUs, summing to 25 min.", "Together these used 17 vCPU-hours.", "These runs were for 7 cuts of its faces together."]}}